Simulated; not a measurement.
{"formula": "Ba3FeO5", "space_group": "Pnma", "property": "magnetic ordering temperature, exchange couplings and magnons", "method": {"name": "r²SCAN+U (U = 2.5 eV on Fe) fit to collinear orders' energies, with a classical Monte Carlo", "program": "The DFT code and UppASD 6.0.2", "known_error": "On oxides and fluorides with a U it was mostly too low, and came within a quarter of the measured ordering temperature for 7 of 9 in our first test but only 1 of 11 in a second, where it gave 0.1 to 2 times the measured one, and it was far too high for a ferromagnetic iodide."}, "notes": ["These values belong to the calculated collinear order, which may well not be the real one, and another order would have others.", "The couplings are from the energies of collinear orders, with the relaxed crystal held. 20 runs were made, in cells of up to 72 atoms. The k-meshes have 16 to 36 points.", "The Curie–Weiss temperature is much rougher than an ordering temperature, and can have the wrong sign where couplings compete.", "A coupling's neighbours are the number of such pairs that an atom of its first site has, on average.", "With the same couplings, quantum spins S would have mean-field and Curie–Weiss temperatures (S + 1)/S times as large as these classical ones.", "With a U the couplings and magnons may still be too strong. Classical spins order too low, which can hide that in the temperature.", "The remaining notes are on the crystal's structure and ground state.", "Another structure of this formula, one from our own calculations in space group I422, lies 15 meV per atom below the crystal.", "A real form can lie above another if it is made at high pressure or temperature. DFT can also misrank two forms, as r²SCAN puts rutile above anatase, and hcp Co above bcc.", "In our tests on oxides, the gap in r²SCAN with a U missed measured ones by 0.5 eV on average, and was about as often too wide as too narrow.", "r²SCAN+U can choose the wrong magnetic order, or give one to a crystal that really has none."], "caution": "Some of these results are doubtful; see the notes after them.", "values": {"neel_temperature_K": null, "mean_field_temperature_K": null, "curie_weiss_temperature_K": 0.1, "model_keeps_the_order": null, "magnon_bandwidth_meV": null, "mean_spins_with_what_they_induce_μB": {"Fe": 4.0}, "chief_couplings": [{"pair": "Fe–Fe", "distance_Å": 5.44, "neighbours": 2, "spins": "opposed", "J_meV": -1.53}, {"pair": "Fe–Fe", "distance_Å": 6.34, "neighbours": 2, "spins": "parallel", "J_meV": 0.43}, {"pair": "Fe–Fe", "distance_Å": 7.26, "neighbours": 2, "spins": "opposed", "J_meV": -0.14}, {"pair": "Fe–Fe", "distance_Å": 8.35, "neighbours": 2, "spins": "parallel", "J_meV": 0.82}, {"pair": "Fe–Fe", "distance_Å": 8.35, "neighbours": 2, "spins": "half opposed", "J_meV": 0.43}]}, "structure": {"cell": {"a": 10.432, "b": 8.344, "c": 7.264}, "sites": [["Ba", "4c", 0.0276, 0.25, 0.1235], ["Ba", "8d", 0.1822, 0.0266, 0.5762], ["Fe", "4c", 0.407, 0.25, 0.8007], ["O", "4c", 0.0032, 0.25, 0.4974], ["O", "4c", 0.2341, 0.25, 0.84], ["O", "4c", 0.2824, 0.25, 0.3387], ["O", "8d", 0.0644, 0.5546, 0.2137]], "relaxed_in": "r²SCAN+U (U = 2.5 eV on Fe)", "starting_structure": "a measured one from the Crystallography Open Database"}, "ground_state": {"method": "r²SCAN+U", "program": "dft", "energy_above_hull_meV_per_atom": 22, "magnetic_order": "antiferromagnetic"}, "notes_on_the_results": {"notes": ["They are fitted to E = −Σ J e·e over pairs of unit vectors, so a positive J favours parallel spins. There are 7 couplings, out to 8.4 Å, which take in those of longer bonds. Of the couplings, 2 are too small to tell from none, and taken as none. The fit misses the energies by 0.12 meV per spin, where those energies span 4.2 meV per spin. So large a misfit could hide weak couplings that matter, so the results are rough.", "All of one atom's couplings add up to: Fe +5.86 meV. In such a sum each counts as positive where it favours this order. In the model, parallel spins lie 2.9 meV per spin above this order, with the structure held.", "Cooled in UppASD, the model ends in a spiral or canted state, 0.13 meV per spin below this order. That gain is 4.3% of the cooled state's energy. In that state the Fe–Fe pairs at 8.35 Å that are opposed in this order have a mean cosine of +0.59, and the Fe–Fe pairs at 8.35 Å that are parallel in this order have a mean cosine of +0.86. The gain is under twice what the fit misses its own energies by, so it doesn't show which state is really lower.", "In a classical Monte Carlo (UppASD) the cooled state orders at 13 K, against 24 K in mean field. Since that state isn't the collinear order that was calculated, neither of its temperatures is given as a value."]}, "run_times": {"this_property": ["r²SCAN+U single point, 20 runs (spin-polarised): from 20 s (36 atoms, 36 k-points) to 61 s (72 atoms, 3×3×3 k-mesh) on 16 vCPUs, summing to 13 min.", "UppASD, classical Heisenberg Monte Carlo temperature scan with the model's ground state (8 spins and 40 couplings per cell, supercells of some thousands of spins): 24 s on 16 vCPUs (AMD EPYC).", "Together these used 3.7 vCPU-hours."]}}